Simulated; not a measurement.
{"formula": "Li4RhSbO6", "space_group": "C2", "property": "phonon spectrum", "method": {"name": "harmonic phonons by finite displacements in r²SCAN", "program": "The DFT code for the forces and phonopy 4.13 for the interpolation, with our own scripts for the force constants and sums", "known_error": "In our tests of r²SCAN on insulators without moments, the highest optical frequency at Γ, without any longitudinal shift, was typically 1.3% from the measured one (91 crystals) and the entropy at 298 K 1.2% (62), with nine in ten within about 6 and 4%, but one soft polar mode was 30% too low."}, "notes": ["The force constants are from frozen waves at 6 distinct wavevectors, on a superlattice that is at least 10 Å across.", "The LO–TO splitting is from Born charges and ε∞ found by perturbation theory with r²SCAN.", "The optical frequencies at Γ are without the shift of the longitudinal modes.", "The sums over the modes are given whether or not the crystal survives to each temperature, and leave out anharmonicity and thermal expansion.", "An instability between the calculated wavevectors could be missed, as could a weak one to a uniform strain.", "The Debye temperature is that of a Debye spectrum with the same mean frequency, and can lie far from the usual one, which rests on the sound waves.", "The dispersion's lines are in the reciprocal axes of the conventional cell, and run from Γ up to the wave that doubles the primitive cell. A point with * is interpolated, which is least sure for the lowest branches, and can make a real mode imaginary. At ζ = 0 the longitudinal modes have their shift for that direction.", "Wavevectors q are in the reciprocal axes of the conventional cell. After ≡ comes the shortest equivalent one.", "The values leave out spin–orbit coupling.", "The remaining notes are on the crystal's structure and ground state.", "In our tests on compounds of Rh, Ir, Pd, Pt or Au with oxygen or a halogen, the gap in r²SCAN was typically 30 to 50% narrower than HSE06's, which may itself be too wide."], "values": {"has_imaginary_modes": false, "highest_frequency_cm-1": 687, "optical_frequencies_at_gamma_cm-1": [147, 180, 195, 212, 258, 261, 264, 269, 281, 286, 289, 316, 348, 351, 359, 377, 391, 396, 402, 406, 423, 470, 478, 513, 520, 530, 534, 535, 558, 584, 591, 600, 622], "highest_longitudinal_frequency_at_gamma_cm-1": 687, "frequencies_at_zone_boundary_cm-1": {"q = (0, 0, 1/2)": [69, 71, 137, 143, 176, 191, 242, 256, 260, 269, 274, 285, 290, 303, 321, 348, 349, 355, 368, 374, 401, 402, 414, 472, 484, 501, 509, 512, 531, 535, 538, 574, 588, 601, 651, 664], "q = (1, 0, 0) ≡ (0, 1, 0)": [95, 115, 126, 173, 187, 197, 202, 221, 238, 244, 270, 279, 293, 304, 325, 326, 338, 346, 372, 381, 391, 410, 426, 434, 482, 487, 492, 532, 532, 540, 561, 571, 599, 613, 639, 662], "q = (1/2, 1/2, 0)": [99, 120, 137, 184, 187, 206, 212, 229, 237, 248, 279, 284, 297, 299, 311, 328, 340, 353, 378, 379, 389, 401, 415, 430, 479, 496, 511, 523, 528, 550, 560, 578, 586, 607, 634, 658], "q = (1, 0, 1/2) ≡ (0, 1, 1/2)": [110, 143, 151, 171, 177, 198, 211, 222, 233, 251, 278, 280, 297, 309, 310, 325, 332, 341, 367, 382, 386, 395, 408, 445, 485, 496, 500, 518, 547, 556, 571, 576, 604, 604, 623, 630], "q = (1/2, 1/2, 1/2)": [111, 117, 143, 168, 191, 204, 211, 214, 236, 244, 263, 265, 278, 306, 319, 330, 332, 349, 370, 378, 394, 399, 413, 447, 476, 485, 506, 521, 536, 555, 564, 575, 599, 614, 628, 644]}, "dispersion_cm-1": {"(ζ, 0, 0)": {"ζ = 0": [0, 0, 0, 170, 190, 195, 217, 261, 262, 265, 278, 281, 289, 296, 318, 351, 359, 374, 383, 391, 396, 402, 406, 432, 478, 512, 520, 524, 534, 535, 558, 562, 588, 591, 622, 686], "ζ = 1/2*": [99, 108, 154, 170, 188, 202, 210, 233, 239, 245, 274, 288, 293, 308, 322, 329, 337, 352, 378, 381, 393, 401, 415, 422, 477, 498, 513, 519, 523, 553, 559, 574, 592, 609, 626, 664], "ζ = 1": [95, 115, 126, 173, 187, 197, 202, 221, 238, 244, 270, 279, 293, 304, 325, 326, 338, 346, 372, 381, 391, 410, 426, 434, 482, 487, 492, 532, 532, 540, 561, 571, 599, 613, 639, 662]}, "(0, ζ, 0)": {"ζ = 0": [0, 0, 0, 147, 180, 212, 232, 258, 264, 269, 278, 286, 289, 290, 316, 348, 352, 377, 391, 394, 397, 406, 408, 423, 470, 513, 517, 530, 534, 535, 556, 560, 584, 600, 622, 685], "ζ = 1/2*": [50, 73, 123, 152, 167, 209, 234, 236, 259, 263, 272, 274, 289, 290, 322, 334, 342, 365, 372, 392, 393, 410, 423, 425, 478, 491, 498, 532, 533, 555, 562, 568, 584, 607, 625, 678], "ζ = 1": [95, 115, 126, 173, 187, 197, 202, 221, 238, 244, 270, 279, 293, 304, 325, 326, 338, 346, 372, 381, 391, 410, 426, 434, 482, 487, 492, 532, 532, 540, 561, 571, 599, 613, 639, 662]}, "(0, 0, ζ)": {"ζ = 0": [0, 0, 0, 147, 180, 195, 245, 260, 261, 268, 272, 281, 287, 289, 317, 351, 351, 359, 386, 393, 396, 402, 411, 470, 478, 511, 520, 522, 534, 535, 548, 558, 591, 599, 622, 679], "ζ = 1/4*": [47, 50, 97, 145, 179, 191, 249, 257, 261, 265, 270, 281, 292, 301, 313, 349, 356, 357, 370, 386, 395, 408, 412, 474, 475, 510, 515, 516, 523, 537, 547, 565, 589, 602, 635, 674], "ζ = 1/2": [69, 71, 137, 143, 176, 191, 242, 256, 260, 269, 274, 285, 290, 303, 321, 348, 349, 355, 368, 374, 401, 402, 414, 472, 484, 501, 509, 512, 531, 535, 538, 574, 588, 601, 651, 664]}}, "density_of_states": {"bin_width_cm-1": 40, "percent_of_modes": [0, 1, 4, 5, 5, 8, 9, 9, 8, 9, 7, 3, 9, 7, 8, 6, 3, 0]}, "mean_frequency_cm-1": 373, "mean_frequency_by_element_cm-1": {"Li": 321, "Rh": 261, "Sb": 237, "O": 448}, "debye_temperature_of_the_mean_frequency_K": 715, "widest_gap_cm-1": 0, "zero_point_energy_meV_per_atom": 69.3, "vibrational_free_energy_meV_per_atom": {"50 K": 69, "100 K": 68, "200 K": 62, "298 K": 48, "600 K": -29, "1000 K": -186}, "vibrational_entropy_J_per_K_mol_atoms": {"50 K": 0.6, "100 K": 2.9, "200 K": 9.9, "298 K": 16.5, "600 K": 31.5, "1000 K": 43.6}, "isochoric_heat_capacity_J_per_K_mol_atoms": {"50 K": 1.5, "100 K": 6.0, "200 K": 14.4, "298 K": 18.8, "600 K": 23.1, "1000 K": 24.3}, "isochoric_specific_heat_at_298_K_J_per_g_K": 0.649, "mean_on_site_force_constant_N_per_m": {"Li": 47, "Rh": 550, "Sb": 592, "O": 209}, "rms_displacement_along_one_axis_at_298_K_Å": {"Li": 0.131, "Rh": 0.057, "Sb": 0.059, "O": 0.076}, "rms_displacement_along_one_axis_at_0_K_Å": {"Li": 0.093, "Rh": 0.03, "Sb": 0.029, "O": 0.053}, "rms_displacement_by_axis_at_298_K_Å": {"Li": {"a": 0.139, "b": 0.131, "c": 0.127}, "Rh": {"a": 0.053, "b": 0.055, "c": 0.061}, "Sb": {"a": 0.056, "b": 0.056, "c": 0.063}, "O": {"a": 0.075, "b": 0.076, "c": 0.077}}}, "structure": {"cell": {"a": 5.179, "b": 8.983, "c": 5.114, "beta": 109.58}, "sites": [["Li", "2a", 0, 0, 0], ["Li", "2a", 0, 0.32, 0], ["Li", "2a", 0, 0.6794, 0], ["Li", "2b", 0, 0.1633, 0.5], ["Rh", "2b", 0, 0.831, 0.5], ["Sb", "2b", 0, 0.4978, 0.5], ["O", "4c", 0.2289, 0.6594, 0.736], ["O", "4c", 0.2428, 0.4917, 0.2696], ["O", "4c", 0.2452, 0.341, 0.7341]], "relaxed_in": "r²SCAN", "starting_structure": "a calculated one from the Open Quantum Materials Database"}, "ground_state": {"method": "r²SCAN", "program": "dft", "energy_above_hull_meV_per_atom": 0, "magnetic_order": "none"}, "notes_on_the_results": {"notes": ["The zone's boundary is listed only where a wave doubles the cell. The softest mode there has 38% of its kinetic energy on Sb, 32% on Rh and 27% on O, and moves the atoms mostly along b.", "The spectrum has no gap wider than 6 cm⁻¹."]}, "run_times": {"this_property": ["r²SCAN single point, 43 runs (12 atoms, 192 k-points): 24 to 29 s each on 4 vCPUs (Intel Xeon), summing to 19 min.", "r²SCAN single point, 129 runs (24 atoms, 96 k-points): 11 to 49 s each on 16 vCPUs (Intel Xeon), summing to 37 min.", "r²SCAN DFPT permittivity and Born charges with their ground state (12 atoms, 135 k-points, further k-points of its own for the field's response): 11 s on 16 vCPUs (Intel Xeon).", "phonopy, phonon spectrum and thermal properties from given force constants (12 atoms): 8 s on 4 vCPUs (AMD EPYC).", "phonopy, phonon density of states from given force constants (12 atoms): 5 s on 4 vCPUs (AMD EPYC).", "phonopy, phonon dispersion from given force constants (12 atoms): 2 s on 4 vCPUs (AMD EPYC).", "Together these used 11 vCPU-hours."]}}